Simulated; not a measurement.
{"material": "Si₀.₅₆₂₅Ge₀.₄₃₇₅/Si₀.₂₁₈₇₅Ge₀.₆₈₇₅Sn₀.₀₉₃₇₅ on Ge(001)", "family": "junctions of silicon, germanium and tin", "design": {"substrate": "Ge", "face": "001", "first": "Si0.5625Ge0.4375", "second": "Si0.21875Ge0.6875Sn0.09375"}, "junction": "Si₀.₅₆₂₅Ge₀.₄₃₇₅/Si₀.₂₁₈₇₅Ge₀.₆₈₇₅Sn₀.₀₉₃₇₅ on Ge(001)", "substrate": "Ge", "face": "001", "method": "VASP. Each layer is strained to the substrate's lattice and relaxed in r²SCAN+rVV10. Its band edges are HSE06's, plus the shift that spin–orbit coupling gives the valence edge in r²SCAN. A superlattice of the two, relaxed in r²SCAN, lines them up. An alloy's conduction edge is the centre of its lowest unfolded valley. Its valence edge comes from the centre of its cell's three top levels, split again by the standard three-band formula, with its parents' calculated splitting under this strain and the cell's own strength of spin–orbit coupling.", "check_against_measurements": {"summary": "Against 19 measured junctions on (001), the barrier for holes missed by 0.10 eV on average, which passed narrowly. Most were measured by only one laboratory each, 17 have pure silicon as one side, and only three differ in tin, by up to 10%. The four barriers for electrons all join silicon to alloys with at most 35% germanium, so those in germanium-rich or tin alloys are unchecked, as are junctions of germanium with its tin alloys, the (110) face and the gaps.", "properties": {"barrier for holes": {"bar": "met", "least_change_taken_as_resolved": "0.2 eV"}, "barrier for electrons": {"bar": "missed, with only four measured junctions against the six needed, though those were 0.05 eV off on average", "least_change_taken_as_resolved": "0.2 eV"}}}, "limits": "The atoms are at rest and the interfaces abrupt. Each layer is taken as coherent and uniform, whether or not it could be grown so. This method's gaps are mostly too small, by up to about 0.3 eV in cubic III–V compounds, 0.5 in cubic II–VI ones and 0.9 in ZnO, so it can close a narrow gap that is really open. Against the centre of the top levels in cells of 256 atoms, in r²SCAN without spin–orbit coupling, an alloy's valence edge was mostly within 0.04 eV, but up to 0.12 too low in alloys of very unlike anions, whose highest, partly localised level lay up to 0.18 above it. The small cell also mixes the valleys, so the conduction edge can lie 0.3 eV above the cell's lowest level, and is then uncertain by about 0.1.", "definition": "A barrier is the step in energy that a carrier meets in passing from the first layer into the second, as the mean of the superlattice's two interfaces. For electrons it is the second layer's conduction edge less the first's, and for holes the first layer's valence edge less the second's.", "barriers_eV": {"HSE06": {"electrons": 0.432, "holes": -0.232}, "HSE06 with spin–orbit coupling": {"electrons": 0.432, "holes": -0.318}}, "alignment_as_calculated": "of type II, with electrons in the first layer and holes in the second, whose edges lie 0.32 eV apart", "first_layer": {"material": "Si0.5625Ge0.4375", "cell": "one special quasirandom structure of 32 atoms", "unstrained_a_by_Vegards_law_A": 5.527, "mean_strain_in_plane_percent": 2.23, "strain_along_growth_axis_percent": -1.86, "mean_tensile_stress_in_plane_GPa": 3.7, "mean_bond_lengths_A": {"Ge–Ge": 2.46, "Si–Ge": 2.42, "Si–Si": 2.38}, "band_gap_eV": {"HSE06": 0.655, "HSE06 with spin–orbit coupling": 0.64}, "HSE06_valleys_above_conduction_edge_eV": {"Δ": [0.39, 0.39, 0.0], "X": [0.48, 0.5, 0.18], "L": [0.58, 0.58, 0.58, 0.58], "Γ": [1.54]}, "splitting_of_top_two_valence_bands_from_its_parents_under_this_strain_eV": 0.25, "small_cells_own_highest_level_above_the_valence_edge_eV": -0.009, "structure_before_relaxing": {"cell_A": [[7.99, 0.0, 0.0], [0.0, 7.99, 0.0], [0.0, 0.0, 10.828]], "symbols": ["Si", "Si", "Ge", "Si", "Si", "Si", "Ge", "Si", "Ge", "Si", "Si", "Si", "Ge", "Ge", "Si", "Ge", "Si", "Si", "Si", "Si", "Si", "Ge", "Si", "Ge", "Ge", "Ge", "Si", "Ge", "Ge", "Ge", "Si", "Ge"], "positions_A": [[0.0, 0.0, 0.677], [1.998, 0.0, 2.03], [1.998, 1.998, 3.384], [0.0, 1.998, 4.737], [0.0, 0.0, 6.091], [1.998, 0.0, 7.444], [1.998, 1.998, 8.797], [0.0, 1.998, 10.151], [0.0, 3.995, 0.677], [1.998, 3.995, 2.03], [1.998, 5.993, 3.384], [0.0, 5.993, 4.737], [0.0, 3.995, 6.091], [1.998, 3.995, 7.444], [1.998, 5.993, 8.797], [0.0, 5.993, 10.151], [3.995, 0.0, 0.677], [5.993, 0.0, 2.03], [5.993, 1.998, 3.384], [3.995, 1.998, 4.737], [3.995, 0.0, 6.091], [5.993, 0.0, 7.444], [5.993, 1.998, 8.797], [3.995, 1.998, 10.151], [3.995, 3.995, 0.677], [5.993, 3.995, 2.03], [5.993, 5.993, 3.384], [3.995, 5.993, 4.737], [3.995, 3.995, 6.091], [5.993, 3.995, 7.444], [5.993, 5.993, 8.797], [3.995, 5.993, 10.151]]}, "structure_after_relaxing": {"cell_A": [[7.99, 0.0, 0.0], [0.0, 7.99, 0.0], [0.0, 0.0, 10.849]], "symbols": ["Si", "Si", "Ge", "Si", "Si", "Si", "Ge", "Si", "Ge", "Si", "Si", "Si", "Ge", "Ge", "Si", "Ge", "Si", "Si", "Si", "Si", "Si", "Ge", "Si", "Ge", "Ge", "Ge", "Si", "Ge", "Ge", "Ge", "Si", "Ge"], "positions_A": [[-0.007, 0.021, 0.703], [1.99, -0.018, 2.013], [1.998, 1.982, 3.39], [-0.017, 1.96, 4.741], [0.022, -0.006, 6.075], [1.991, -0.017, 7.414], [1.967, 1.953, 8.815], [-0.018, 1.96, 10.189], [0.023, 3.972, 0.678], [1.989, 4.013, 2.064], [1.968, 6.008, 3.361], [0.002, 6.031, 4.712], [-0.009, 4.003, 6.048], [1.989, 4.015, 7.467], [1.997, 6.037, 8.786], [0.003, 6.031, 10.158], [4.001, -0.007, 0.729], [5.999, 0.002, 2.041], [5.993, 1.951, 3.419], [4.013, 1.959, 4.743], [3.974, 0.021, 6.102], [6.001, 0.003, 7.442], [6.022, 1.981, 8.843], [4.015, 1.961, 10.191], [3.973, 4.005, 0.707], [6.002, 3.992, 2.097], [6.021, 6.037, 3.391], [3.992, 6.03, 4.714], [4.004, 3.971, 6.078], [6.002, 3.991, 7.499], [5.993, 6.008, 8.814], [3.992, 6.033, 10.158]]}}, "second_layer": {"material": "Si0.21875Ge0.6875Sn0.09375", "cell": "one special quasirandom structure of 32 atoms", "unstrained_a_by_Vegards_law_A": 5.685, "mean_strain_in_plane_percent": -0.62, "strain_along_growth_axis_percent": 0.4, "mean_tensile_stress_in_plane_GPa": -0.8, "mean_bond_lengths_A": {"Ge–Ge": 2.449, "Ge–Sn": 2.569, "Si–Ge": 2.413, "Si–Si": 2.388, "Si–Sn": 2.535, "Sn–Sn": 2.695}, "band_gap_eV": {"HSE06": 0.855, "HSE06 with spin–orbit coupling": 0.753}, "HSE06_valleys_above_conduction_edge_eV": {"L": [0.0, 0.01, 0.03, 0.01], "Δ": [0.01, 0.01, 0.05], "X": [0.1, 0.1, 0.13], "Γ": [0.37]}, "splitting_of_top_two_valence_bands_from_its_parents_under_this_strain_eV": 0.055, "small_cells_own_highest_level_above_the_valence_edge_eV": 0.037, "structure_before_relaxing": {"cell_A": [[7.99, 0.0, 0.0], [0.0, 7.99, 0.0], [0.0, 0.0, 11.436]], "symbols": ["Ge", "Ge", "Si", "Sn", "Ge", "Si", "Ge", "Si", "Ge", "Ge", "Ge", "Ge", "Sn", "Ge", "Si", "Si", "Ge", "Ge", "Ge", "Ge", "Si", "Sn", "Ge", "Si", "Ge", "Ge", "Ge", "Ge", "Ge", "Ge", "Ge", "Ge"], "positions_A": [[0.0, 0.0, 0.715], [1.998, 0.0, 2.144], [1.998, 1.998, 3.574], [0.0, 1.998, 5.003], [0.0, 0.0, 6.433], [1.998, 0.0, 7.862], [1.998, 1.998, 9.292], [0.0, 1.998, 10.721], [0.0, 3.995, 0.715], [1.998, 3.995, 2.144], [1.998, 5.993, 3.574], [0.0, 5.993, 5.003], [0.0, 3.995, 6.433], [1.998, 3.995, 7.862], [1.998, 5.993, 9.292], [0.0, 5.993, 10.721], [3.995, 0.0, 0.715], [5.993, 0.0, 2.144], [5.993, 1.998, 3.574], [3.995, 1.998, 5.003], [3.995, 0.0, 6.433], [5.993, 0.0, 7.862], [5.993, 1.998, 9.292], [3.995, 1.998, 10.721], [3.995, 3.995, 0.715], [5.993, 3.995, 2.144], [5.993, 5.993, 3.574], [3.995, 5.993, 5.003], [3.995, 3.995, 6.433], [5.993, 3.995, 7.862], [5.993, 5.993, 9.292], [3.995, 5.993, 10.721]]}, "structure_after_relaxing": {"cell_A": [[7.99, 0.0, 0.0], [0.0, 7.99, 0.0], [0.0, 0.0, 11.415]], "symbols": ["Ge", "Ge", "Si", "Sn", "Ge", "Si", "Ge", "Si", "Ge", "Ge", "Ge", "Ge", "Sn", "Ge", "Si", "Si", "Ge", "Ge", "Ge", "Ge", "Si", "Sn", "Ge", "Si", "Ge", "Ge", "Ge", "Ge", "Ge", "Ge", "Ge", "Ge"], "positions_A": [[0.012, 0.002, 0.669], [2.03, 0.019, 2.097], [2.099, 1.998, 3.444], [0.038, 1.925, 4.881], [0.136, -0.086, 6.446], [2.042, -0.042, 7.88], [2.018, 1.949, 9.317], [0.02, 2.005, 10.716], [0.034, 3.995, 0.685], [2.02, 3.981, 2.123], [2.02, 5.997, 3.515], [0.02, 6.057, 4.902], [-0.004, 4.069, 6.514], [2.088, 4.027, 7.993], [2.01, 6.032, 9.31], [0.051, 5.987, 10.701], [3.989, 0.013, 0.666], [5.965, -0.011, 2.07], [5.879, 1.979, 3.475], [3.934, 1.983, 4.981], [3.873, 0.001, 6.377], [5.964, -0.007, 7.849], [5.978, 2.054, 9.417], [3.98, 1.993, 10.738], [3.97, 3.986, 0.678], [5.976, 4.012, 2.096], [5.969, 6.02, 3.545], [3.97, 6.01, 5.005], [3.975, 3.997, 6.447], [5.885, 3.999, 7.975], [5.993, 5.934, 9.414], [3.948, 6.001, 10.72]]}}, "superlattice_before_relaxing": {"cell_A": [[7.99, 0.0, 0.0], [0.0, 7.99, 0.0], [0.0, 0.0, 33.396]], "symbols": ["Si", "Si", "Ge", "Si", "Si", "Si", "Ge", "Si", "Ge", "Si", "Si", "Si", "Ge", "Ge", "Si", "Ge", "Si", "Si", "Si", "Si", "Si", "Ge", "Si", "Ge", "Ge", "Ge", "Si", "Ge", "Ge", "Ge", "Si", "Ge", "Si", "Si", "Ge", "Si", "Ge", "Si", "Si", "Si", "Si", "Si", "Si", "Si", "Ge", "Ge", "Si", "Ge", "Ge", "Ge", "Si", "Sn", "Ge", "Si", "Ge", "Si", "Ge", "Ge", "Ge", "Ge", "Sn", "Ge", "Si", "Si", "Ge", "Ge", "Ge", "Ge", "Si", "Sn", "Ge", "Si", "Ge", "Ge", "Ge", "Ge", "Ge", "Ge", "Ge", "Ge", "Ge", "Ge", "Si", "Sn", "Ge", "Ge", "Ge", "Ge", "Ge", "Ge", "Ge", "Ge", "Ge", "Ge", "Ge", "Ge"], "positions_A": [[7.983, 0.021, 0.703], [1.99, 7.973, 2.013], [1.998, 1.982, 3.39], [7.973, 1.96, 4.741], [0.022, 7.984, 6.075], [1.991, 7.973, 7.414], [1.967, 1.953, 8.815], [7.972, 1.96, 10.189], [0.023, 3.972, 0.678], [1.989, 4.013, 2.064], [1.968, 6.008, 3.361], [0.002, 6.031, 4.712], [7.981, 4.003, 6.048], [1.989, 4.015, 7.467], [1.997, 6.037, 8.786], [0.003, 6.031, 10.158], [4.001, 7.983, 0.729], [5.999, 0.002, 2.041], [5.993, 1.951, 3.419], [4.013, 1.959, 4.743], [3.974, 0.021, 6.102], [6.001, 0.003, 7.442], [6.022, 1.981, 8.843], [4.015, 1.961, 10.191], [3.973, 4.005, 0.707], [6.002, 3.992, 2.097], [6.021, 6.037, 3.391], [3.992, 6.03, 4.714], [4.004, 3.971, 6.078], [6.002, 3.991, 7.499], [5.993, 6.008, 8.814], [3.992, 6.033, 10.158], [7.983, 0.021, 11.552], [1.99, 7.973, 12.862], [1.998, 1.982, 14.239], [7.973, 1.96, 15.59], [0.023, 3.972, 11.527], [1.989, 4.013, 12.913], [1.968, 6.008, 14.21], [0.002, 6.031, 15.561], [4.001, 7.983, 11.578], [5.999, 0.002, 12.89], [5.993, 1.951, 14.268], [4.013, 1.959, 15.592], [3.973, 4.005, 11.556], [6.002, 3.992, 12.946], [6.021, 6.037, 14.239], [3.992, 6.03, 15.562], [0.012, 0.002, 16.942], [2.03, 0.019, 18.37], [2.099, 1.998, 19.718], [0.038, 1.925, 21.155], [0.136, 7.904, 22.719], [2.042, 7.949, 24.153], [2.018, 1.949, 25.59], [0.02, 2.005, 26.99], [0.034, 3.995, 16.958], [2.02, 3.981, 18.396], [2.02, 5.997, 19.788], [0.02, 6.057, 21.175], [7.987, 4.069, 22.787], [2.088, 4.027, 24.267], [2.01, 6.032, 25.584], [0.051, 5.987, 26.974], [3.989, 0.013, 16.939], [5.965, 7.979, 18.343], [5.879, 1.979, 19.748], [3.934, 1.983, 21.254], [3.873, 0.001, 22.65], [5.964, 7.984, 24.122], [5.978, 2.054, 25.691], [3.98, 1.993, 27.012], [3.97, 3.986, 16.952], [5.976, 4.012, 18.369], [5.969, 6.02, 19.818], [3.97, 6.01, 21.278], [3.975, 3.997, 22.72], [5.885, 3.999, 24.248], [5.993, 5.934, 25.687], [3.948, 6.001, 26.994], [0.012, 0.002, 28.358], [2.03, 0.019, 29.786], [2.099, 1.998, 31.133], [0.038, 1.925, 32.57], [0.034, 3.995, 28.373], [2.02, 3.981, 29.811], [2.02, 5.997, 31.203], [0.02, 6.057, 32.59], [3.989, 0.013, 28.355], [5.965, 7.979, 29.759], [5.879, 1.979, 31.164], [3.934, 1.983, 32.67], [3.97, 3.986, 28.367], [5.976, 4.012, 29.785], [5.969, 6.02, 31.234], [3.97, 6.01, 32.693]]}, "superlattice_after_relaxing": {"cell_A": [[7.99, 0.0, 0.0], [0.0, 7.99, 0.0], [0.0, 0.0, 33.396]], "symbols": ["Si", "Si", "Ge", "Si", "Si", "Si", "Ge", "Si", "Ge", "Si", "Si", "Si", "Ge", "Ge", "Si", "Ge", "Si", "Si", "Si", "Si", "Si", "Ge", "Si", "Ge", "Ge", "Ge", "Si", "Ge", "Ge", "Ge", "Si", "Ge", "Si", "Si", "Ge", "Si", "Ge", "Si", "Si", "Si", "Si", "Si", "Si", "Si", "Ge", "Ge", "Si", "Ge", "Ge", "Ge", "Si", "Sn", "Ge", "Si", "Ge", "Si", "Ge", "Ge", "Ge", "Ge", "Sn", "Ge", "Si", "Si", "Ge", "Ge", "Ge", "Ge", "Si", "Sn", "Ge", "Si", "Ge", "Ge", "Ge", "Ge", "Ge", "Ge", "Ge", "Ge", "Ge", "Ge", "Si", "Sn", "Ge", "Ge", "Ge", "Ge", "Ge", "Ge", "Ge", "Ge", "Ge", "Ge", "Ge", "Ge"], "positions_A": [[7.983, -0.087, 0.746], [2.013, 7.947, 1.999], [2.001, 1.979, 3.36], [7.975, 1.958, 4.716], [0.022, 7.984, 6.055], [1.989, 7.976, 7.402], [1.965, 1.949, 8.809], [7.973, 1.955, 10.182], [0.023, 4.079, 0.74], [2.015, 4.035, 2.063], [2.003, 6.009, 3.377], [0.001, 6.033, 4.686], [7.982, 4.002, 6.029], [1.987, 4.012, 7.46], [1.998, 6.042, 8.774], [0.006, 6.038, 10.147], [4.0, 7.987, 0.655], [5.975, -0.011, 2.023], [5.991, 1.946, 3.397], [4.012, 1.956, 4.726], [3.976, 0.03, 6.103], [6.005, 0.008, 7.434], [6.025, 1.977, 8.842], [4.014, 1.959, 10.191], [3.971, 3.995, 0.649], [5.974, 4.0, 2.093], [5.989, 6.038, 3.393], [3.996, 6.031, 4.747], [4.007, 3.96, 6.08], [6.007, 3.987, 7.496], [5.994, 6.013, 8.806], [3.99, 6.04, 10.154], [7.985, 0.024, 11.551], [1.982, 7.978, 12.874], [1.989, 1.998, 14.248], [7.961, 1.991, 15.606], [0.025, 3.972, 11.501], [1.977, 4.013, 12.898], [1.947, 5.997, 14.202], [0.003, 6.003, 15.593], [4.0, 7.983, 11.59], [6.008, 0.003, 12.897], [6.001, 1.968, 14.257], [4.024, 1.997, 15.573], [3.97, 4.009, 11.55], [6.013, 3.996, 12.922], [6.04, 6.025, 14.233], [3.989, 5.993, 15.503], [0.004, 0.004, 16.982], [2.043, 0.014, 18.366], [2.109, 2.008, 19.694], [0.045, 1.927, 21.139], [0.14, 7.908, 22.716], [2.042, 7.95, 24.158], [2.021, 1.945, 25.597], [0.025, 2.006, 26.989], [-0.016, 3.995, 16.967], [2.027, 3.984, 18.345], [2.025, 5.985, 19.776], [0.026, 6.053, 21.177], [7.986, 4.062, 22.792], [2.088, 4.026, 24.276], [2.012, 6.036, 25.588], [0.056, 5.986, 26.971], [3.99, -0.0, 16.905], [5.945, 7.972, 18.351], [5.865, 1.971, 19.76], [3.922, 1.985, 21.26], [3.865, 0.001, 22.654], [5.963, 7.987, 24.122], [5.972, 2.052, 25.705], [3.973, 1.988, 27.036], [4.013, 3.997, 16.923], [5.965, 4.017, 18.405], [5.961, 6.025, 19.84], [3.962, 6.007, 21.288], [3.972, 3.996, 22.73], [5.882, 3.997, 24.258], [5.988, 5.937, 25.695], [3.942, 6.008, 27.014], [0.014, 0.002, 28.347], [2.001, 0.018, 29.807], [2.076, 1.982, 31.174], [0.02, 1.972, 32.654], [0.049, 3.996, 28.37], [2.009, 3.982, 29.856], [1.993, 6.013, 31.249], [-0.008, 6.021, 32.675], [3.988, 0.013, 28.399], [5.997, 7.978, 29.776], [5.918, 2.002, 31.149], [3.971, 1.965, 32.628], [3.955, 3.988, 28.387], [5.988, 4.013, 29.757], [6.0, 5.994, 31.22], [4.005, 6.023, 32.652]]}, "run_times": ["r²SCAN+rVV10 relaxation of a strained layer in VASP, 2 runs (32 atoms): 1,375 to 1,863 s each on 16 vCPUs (AMD EPYC, Intel Xeon).", "r²SCAN and HSE06 levels of a strained layer in VASP, 2 runs (32 atoms): 1,214 to 2,281 s each on 16 vCPUs (Intel Xeon).", "r²SCAN levels of a strained layer, without and with spin–orbit coupling, in VASP, 2 runs (32 atoms): 579 to 674 s each on 16 vCPUs (AMD EPYC, Intel Xeon).", "r²SCAN relaxation of the superlattice in VASP (96 atoms): 1,612 s on 60 vCPUs (AMD EPYC)."]}